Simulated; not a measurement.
{"formula": "Y2MgZn", "space_group": "P4/mmm", "property": "magnetic ground state among collinear orders", "method": {"name": "r²SCAN", "program": "dft", "known_error": "On metals with no moment on V to Ni or in an f shell in our tests, it told rightly whether a magnet has a net moment or is an antiferromagnet in 4 of 7, gave moments to 7 of 18 that have no magnetic order, and made weak magnets' moments several times too large. Its competing phases and elements may have used any of our builds. Put on one zero, their energies agreed within 0.13 meV per atom in nine of ten, but about one magnetic run in fifty ended in another state."}, "notes": ["The moments are spins alone, and a site's is that within a sphere whose radius is about 0.4 of its atom's shortest bond.", "The polarisation is averaged over about 0.1 eV."], "caution": "Some of these results are doubtful; see the notes after them.", "structure": {"cell": {"a": 5.167, "c": 3.739}, "sites": [["Y", "2e", 0, 0.5, 0.5], ["Mg", "1a", 0, 0, 0], ["Zn", "1c", 0.5, 0.5, 0]], "relaxed_in": "r²SCAN", "starting_structure": "a calculated one from the Alexandria database"}, "values": {"magnetic_order": "ferromagnetic", "kind_of_order_is_decided_in_this_method": false, "net_moment_μB_per_formula_unit": 0.45, "magnetisation_T": 0.053, "site_moments_μB": {"Y": 0.1, "Mg": 0.04}, "spin_polarisation_at_fermi_level_percent": 17, "list_of_orders": [{"order": "parallel spins", "energy_meV_per_magnetic_atom": 0}, {"order": "no moments", "energy_meV_per_magnetic_atom": 2.4}]}, "ground_state": {"method": "r²SCAN", "program": "dft", "energy_above_hull_meV_per_atom": 41}, "notes_on_the_results": {"notes": ["By their coarse meshes of k-points, the list's energies can be several meV off.", "Another structure of this formula, one from Alexandria in space group P4/mmm too but with its atoms arranged differently, lies 36 meV per atom below the crystal.", "The magnetic order is undecided, since the lowest states are too close to rank with confidence. One of them has no moments, and the values are for another. DFT often gives a metal weak moments that the real one lacks, so this one's may not be real.", "This is the lowest state found from seven collinear starts. The list's distances and energies, per Y, are from rougher runs with fewer k-points, on the structure relaxed from parallel spins. With the two compared states relaxed and with the full k-points, the best other state lies 2.8 meV per Y higher."]}}